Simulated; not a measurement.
{"formula": "Cu2SeS3", "space_group": "Pm", "property": "plasma frequency and Fermi velocity", "method": {"name": "r²SCAN", "program": "The DFT code and BoltzTraP2 26.3.1", "known_error": "In our tests on 28 metals, its plasma frequencies missed the measured ones by 13% in the median and were mostly too high, most of all in the magnets Fe and FeSn, at 1.7 and 2.6 times the measured."}, "notes": ["BoltzTraP2 interpolated the bands from 534 irreducible k-points. The sums over the Fermi surface are at 300 K, without spin–orbit coupling. The plasma frequency is Drude's, unscreened. All electrons are taken to have one mean free path λ, which isn't calculated. Correlations that make electrons heavier are left out."], "values": {"plasma_frequency_eV": 4.76, "rms_fermi_velocity_1e5_m_per_s": 5.88, "resistivity_times_mean_free_path_1e-16_ohm_m2": 13.1, "lowest_plasma_frequency_eV": 4.14, "highest_plasma_frequency_eV": 5.33, "resistivity_times_mean_free_path_along_best_axis_1e-16_ohm_m2": 10.7, "resistivity_times_mean_free_path_along_worst_axis_1e-16_ohm_m2": 16.1}, "structure": {"cell": {"a": 4.782, "b": 3.636, "c": 5.931, "beta": 90.17}, "sites": [["Cu", "1a", 0, 0, 0], ["Cu", "1b", 0.4755, 0.5, 0.4768], ["Se", "1a", 0.8107, 0, 0.6022], ["S", "1a", 0.1716, 0, 0.379], ["S", "1b", 0.3205, 0.5, 0.8894], ["S", "1b", 0.6631, 0.5, 0.0938]], "relaxed_in": "r²SCAN", "starting_structure": "a calculated one from the Open Quantum Materials Database"}, "ground_state": {"method": "r²SCAN", "program": "dft", "energy_above_hull_meV_per_atom": 34, "magnetic_order": "none"}, "notes_on_the_results": {"notes": ["The plasma frequency is 5.33 eV along a, 4.75 along b and 4.14 along c, with a root mean square of 4.76. On their own k-mesh, these sums have 0.43 states per eV and atom at the Fermi level.", "The resistivity times λ is 10.7 × 10⁻¹⁶ Ω m² along a, 13.5 along b and 16.1 along c, with a harmonic mean of 13.1."]}, "run_times": {"this_property": ["r²SCAN single point with band energies (6 atoms, 420 k-points, bands at 200 k-points): 23 s on 4 vCPUs (AMD EPYC).", "r²SCAN single point with band energies, 2 runs (6 atoms, 420 k-points): 9 s (bands at 534 k-points) and 10 s (bands at 320 k-points) on 16 vCPUs (AMD EPYC).", "BoltzTraP2, band interpolation and Boltzmann transport, 2 runs (6 atoms, 3 bands): 4 s (200 irreducible k-points) and 5 s (534 irreducible k-points) on 4 vCPUs (AMD EPYC).", "Together these used 7.2 vCPU-minutes."]}}